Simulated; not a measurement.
{"formula": "Ba2LaAg5S6", "space_group": "C2/m", "property": "relaxed structure and formation energy", "method": {"name": "r²SCAN", "program": "dft", "known_error": "On compounds other than oxides and halides in our tests, it missed measured formation enthalpies by 0.06 eV per atom and volumes by 1.6% on average. Its competing phases and elements may have used any of our builds. Put on one zero, their energies agreed within 0.13 meV per atom in nine of ten, but about one magnetic run in fifty ended in another state."}, "notes": ["A learned potential took the relaxation's first steps, and DFT finished it. No distortion of lower symmetry was looked for, except any that an order of spins or orbitals brings, so the crystal may be unstable against one.", "The hull is built from a list of measured and predicted phases of these elements, in the same method. Most of those were relaxed by a learned potential and then loosely by DFT, which in a few left the potential's cell as it was.", "In our tests the cohesive energies of 22 transition metals missed by 0.4 eV per atom on average, and a compound carries its elements' errors in proportion.", "A label such as Ag1 counts that element's sites, in the structure's order.", "Our list of phases has no other structure of this formula, so none was compared.", "r²SCAN puts Cu's and Ag's filled d levels too high, so such a compound's gap is typically 0.6 to 1.1 eV too narrow, and can close."], "values": {"formation_energy_eV_per_atom": -1.263, "energy_above_hull_meV_per_atom": 0, "cohesive_energy_eV_per_atom": 4.13, "band_gap_eV": 1.7, "gap_is_direct": false, "least_direct_gap_eV": 1.91, "density_g_per_cm3": 5.66, "volume_Å3_per_atom": 23.99, "magnetic_order": "none", "dimensions_of_bonding": 3, "is_polar": false, "nearest_neighbours_Å": {"Ag–S": 2.4, "La–S": 2.89, "Ba–S": 3.19}, "neighbours": {"Ag1": "2 S at 2.40 Å (180° apart) and 6 Ag (2 at 2.84 and 4 at 2.98 Å)", "Ag2": "4 S (1 at 2.59, 2 at 2.60 and 1 at 2.71 Å), 1 Ag at 2.84 Å and 2 La at 3.53 Å [AgS₄ tetrahedron, angles 97 to 117°]", "Ag3": "4 S (1 at 2.56, 2 at 2.62 and 1 at 2.93 Å) and 2 Ag at 2.98 Å [AgS₄, with angles of 89, 97, 109 and 125°]", "Ba": "7 S at 3.19 to 3.29 Å", "La": "6 S (2 at 2.89 and 4 at 2.92 Å) and 4 Ag at 3.53 Å [LaS₆ octahedron, angles 86 to 94°]", "S1": "1 Ag at 2.59 Å, 2 La at 2.92 Å and 3 Ba (1 at 3.26 and 2 at 3.29 Å)", "S2": "5 Ag at 2.40 to 2.93 Å and 2 Ba at 3.22 Å", "S3": "3 Ag (1 at 2.56 and 2 at 2.60 Å), 1 La at 2.89 Å and 2 Ba at 3.19 Å"}, "shortest_distances_of_other_pairs_Å": {"Ag–Ba": 3.85}, "lowest_mixture_of_other_formulas": [{"formula": "BaLaAgS3", "space_group": "Pnma", "share_of_atoms": 0.429, "formation_energy_eV_per_atom": -1.943, "structure_is_from": "OQMD"}, {"formula": "BaAg8S5", "space_group": "P2_1/m", "share_of_atoms": 0.333, "formation_energy_eV_per_atom": -0.473, "structure_is_from": "the Materials Project"}, {"formula": "BaAg2S2", "space_group": "R-3", "share_of_atoms": 0.238, "formation_energy_eV_per_atom": -1.079, "structure_is_from": "our own calculations"}], "energy_above_that_mixture_meV_per_atom": -16}, "measured": ["Measured at an unlisted temperature: a = 13.909 Å, b = 4.229 Å, c = 11.213 Å and β = 94.81° (Zeitschrift für Kristallographie 208, 35, 1993; COD 8103408). The relaxed volume is 2.2% larger. In the measured cell, the relaxed fractional coordinates put every atom within 0.08 Å of its measured place.", "Measured: volume 23.47 Å³/atom (diffraction)."], "structure": {"cell": {"a": 14.033, "b": 4.266, "c": 11.261, "beta": 94.75}, "sites": [["Ag", "2a", 0, 0, 0], ["Ag", "4i", 0.0195, 0, 0.2533], ["Ag", "4i", 0.3563, 0, 0.0358], ["Ba", "4i", 0.251, 0, 0.709], ["La", "2d", 0, 0.5, 0.5], ["S", "4i", 0.1322, 0, 0.4477], ["S", "4i", 0.1581, 0, 0.0996], ["S", "4i", 0.414, 0, 0.2574]], "relaxed_in": "r²SCAN", "before_relaxation": {"source": "a measured one from the Crystallography Open Database", "space_group": "C2/m", "cell": {"a": 13.909, "b": 4.229, "c": 11.213, "beta": 94.81}, "sites": [["Ag", "2a", 0, 0, 0], ["Ag", "4i", 0.0195, 0, 0.2546], ["Ag", "4i", 0.3505, 0, 0.0349], ["Ba", "4i", 0.2511, 0, 0.7076], ["La", "2d", 0, 0.5, 0.5], ["S", "4i", 0.1336, 0, 0.4485], ["S", "4i", 0.157, 0, 0.1016], ["S", "4i", 0.4136, 0, 0.2563]]}}, "notes_on_the_results": {"notes": ["Through its 2 S, Ag1 shares corners with 8 Ag (Ag–S–Ag 67 to 138°) and 4 Ba. Through its 4 S, Ag2 shares edges with 3 Ba and 2 La, and corners with 8 Ag (Ag–S–Ag 67 to 155°) and 3 Ba. Through its 4 S, Ag3 shares edges with 2 Ag and 3 Ba, and corners with 10 Ag (Ag–S–Ag 73 to 155°), 2 Ba and 1 La. Through its 7 S, Ba shares faces with 2 Ba, edges with 6 Ag, 2 Ba and 3 La, and corners with 7 Ag and 2 La. Through its 6 S, La shares edges with 4 Ag, 6 Ba and 2 La, and corners with 2 Ag and 4 Ba.", "The formation energy is relative to fcc Ag, bcc Ba, double hcp La and orthorhombic S₈.", "The BaAg₂S₂ in the mixture lies 27 meV per atom below a measured form, which is in space group P-3m1 (COD 1509711).", "The relaxed crystal is itself among the listed phases, one from the Materials Project, and the Materials Project or the COD lists a sample in its space group.", "No moments survive from a start with parallel spins.", "The band gap is indirect, from Γ to the zone-boundary point k = (1, 0, −0.5). The least direct gap lies at the zone-boundary point k = (1, 0, −0.5). Here k is in the reciprocal axes of the conventional cell."]}, "run_times": {"relaxation_and_ground_state": ["r²SCAN single point, 2 runs (14 atoms): 29 s (120 k-points) and 55 s (36 k-points, spin-polarised) on 4 vCPUs (Intel Xeon).", "r²SCAN relaxation (14 atoms, 36 k-points, 5 steps): 6 s on 16 vCPUs (AMD EPYC).", "r²SCAN single point with band energies (14 atoms, 36 k-points, bands at 63 k-points): 29 s on 16 vCPUs (AMD EPYC).", "r²SCAN single point with band energies (14 atoms, 36 k-points, bands at 16 k-points): 17 s on 4 vCPUs (Intel Xeon).", "Together these used 16 vCPU-minutes."]}}